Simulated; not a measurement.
{"film": "amorphous SnO₂", "defect": "a proton", "series": "Protons in whole cells of amorphous oxides, from film to film", "method": "Plane-wave PAW DFT in our DFT code, at the one k-point (¼, ¼, ¼) and at the film's own fixed lattice. r²SCAN found the structures, with the middle of a smooth cutoff at 330 eV in the searches and then at 540 eV. HSE06, DD-PBE0 and HISS are single points at those structures, at 510 eV. DD-PBE0 has 1/ε∞ = 0.259 of exact exchange, by the film's calculated ε∞, and HISS is a double range-separated hybrid. An even number of electrons was relaxed without spin, and then tested for a lower magnetic state in r²SCAN, but not in the hybrids. \"HSE06, relaxed\" has each structure converged again in HSE06. The search alone was at the k-point (½, ½, ½). A site is named by the metals about its O in the perfect film. The proton was relaxed from three starts on every O, and from more on the lower ones, with no anneal of the film. The hydride was relaxed in holes throughout the cell, and again about the lowest. A minimum or a hop wasn't kept if its atoms that move over 0.5 Å are 20 or more, and form a chain across the cell, and so join their own images. A glass can relax for good when it's disturbed. So at low or limiting minima the defect was undone and the film relaxed, and any gain of over 0.05 eV was added back there, and at each minimum that is nearer to that film than to the first. That test can miss a gain, so a low site may still owe some of its depth to one. It can also find a gain that a form hadn't taken, which puts that form too high. At −1, H was also searched throughout the cell as a hydroxyl beside two electrons that metals trap, mostly by drawing two metals together as the O between them made way, or by making room for a lone pair on any Sn, Sb or Ge. That search was at (¼, ¼, ¼), and passed over any form whose undoing left the glass itself lower. Each such form has its own correction for images. It had no hops, so how fast it arises is unknown. Hops between those minima were then tried in rounds, the likeliest to carry the flow first, by nudged elastic bands or from guessed saddles, and each saddle was converged and relaxed down both sides. It gets the lesser of their gains, and lies no lower than either. A converged elastic band also joins its own ends, at its top, and a low one that failed to was run longer, with twice the images. A band can step over a narrow saddle or a gain, or pass through a minimum or a hop that spans the cell, and so may join its ends too low. The search paired only minima whose O lie within 3.5 Å in the perfect film, and tried at most two hops between two O. But the film can shift two O together, so a last stage also allowed pairs whose O lie further apart, and any hop that was guessed to be low. It tried those that were likely to lower the way across, in up to six rounds. The long-range barrier is the top of the lowest way that was found from a site to its own periodic image, over the cell's lowest site, without the zero-point energy. The diffusivity D is that of one defect in equilibrium on the whole periodic network, as the mean of three axes. The search aims at the lowest way in any direction, so D is often that of one channel, which repeats from cell to cell. Rates are from harmonic transition-state theory with quantum modes and no thermal expansion, times Skodje and Truhlar's tunnelling factor for a parabolic barrier. A prefactor is one saddle's rate divided by exp(−barrier/kT), so it includes the zero-point energy, which the barrier leaves out. Every method's rate has r²SCAN's prefactor, in which any other mode within 15 cm⁻¹ of zero counts as 15. The modes are the whole cell's, at the search's settings. A site's share of the time includes its vibrations' free energy, and a rate from the lowest site counts only for that site's share. Only the sites and saddles that matter most were converged at 540 eV, and have their own hybrids and modes. The rest keep the search's energies, moved as those moved on average, though a hybrid can reorder them by a few tenths of an eV. A step's free energy is never taken as lower than that of either end. Where unconverged minima more than halved D in that way, the weightiest were converged too. A missed hop would make D too low, and a missed deeper site too high. A real film also has rarer and deeper sites than one cell, and other defects that trap, so fewer defects should move more slowly there. A formation energy has the Fermi level at the same method's conduction edge, with the atoms at rest, counts O from ½O₂ and H from ½H₂, and has Kumagai and Oba's correction for a charge's images, as the mean over the cell's converged structures at that charge. The level is the Fermi level at which the lowest forms that were found at the two charges tie, wherever they lie in the cell. It's counted from that edge, so one in the gap is negative. D at the edge is for the Fermi level at the conduction edge, if the proton freely becomes the cell's lowest hydride or, where that was searched, its lowest hydroxyl beside two trapped electrons, which are assumed not to move. It counts H's own three modes in each. A hydride can in fact hop, which may raise it by several decades where the (+1/−1) level is in the gap, while a lower form at −1 would lower it. A metal counts as bonded to O and to H within 2.6 and 2.35 Å for Sn. A bond to O is broken or made if it passes that by 0.15 Å on both sides.", "film's_making": "The film is modelled by 6 cubic and periodic cells of 156 atoms, with no surface and no hydrogen of their own. They're fully oxidised (Sn at +4), so no cation dopes them, and they have no carriers. A learned potential cooled each from a melt, at 30 K/ps from 1,900 to 700 K, at no pressure. r²SCAN relaxed the cells to zero pressure, though a cube keeps a shear stress, mostly of 1 to 2 GPa, and aged them: it put a vacancy (neutral, and +2) or a proton at each O, or a hydride beside each metal atom, relaxed, undid that and relaxed again, and kept forms that were over 0.04 eV lower with no O–O or metal–metal bond. A wider search can still find lower ones. A sputtered or ALD film isn't made so, and its structure may differ.", "known_errors": "The following tests are of the same methods in amorphous In–Ga–Zn oxides, and not in this film. In six cells of different compositions, r²SCAN's search went on with more starts at every O and about 70% more hops, but within its limits on which minima it pairs. That moved the barrier by at most 0.04 eV (3%), and D at 300 °C by at most 0.4 of a decade. An anneal by a learned potential, of 32 ps at up to 900 K, then led to a deeper site in two, by 0.12 and 0.18 eV (9 and 15% of the barrier, and about a decade in D), or in all six, by up to 0.5, if changes that span the cell count. In 14 cells the lowest site and the two weightiest saddles were converged again in a cell eight times as large, in r²SCAN at the lower cutoff and with no new search. The heights of 27 saddles moved by 0.12 eV (root mean square; 9% of the mean barrier), and by up to 0.3, while 1 didn't converge. None of those cells was of lowered density. Some of a site's depth in a hybrid may be a gain of the film's that r²SCAN lacks. The remaining tests were of single hops in such films. At the full cutoff and with opposite finite differences, 12 hops' r²SCAN prefactors moved by 0.08 of a decade (root mean square; 20%), but the harmonic approximation itself wasn't tested. At the same structures, 31 r²SCAN barriers differed in VASP by 0.05 eV (root mean square; 6%). Against the RPA at the same structures, 36 barriers of defects with H were on average 12% lower in r²SCAN, and 7 to 8% in HSE06 and DD-PBE0, while HISS's scattered by 12%. For 24 of bare vacancies, the root mean square difference was 5% in HSE06 and DD-PBE0, 10% in r²SCAN and 14% in HISS.", "lab_check": "Nothing that this method gives for defects in this film has been checked against measurements. Against six measured amorphous oxides with Sn or Mg, HSE06's gaps were on average 31% too narrow, and HISS's and DD-PBE0's 12 and 15% off (root mean squares). What follows is of the same method in oxides of In, Ga and Zn alone. For H⁺ in crystalline In₂O₃, HSE06's diffusivity at 450 °C was 6 times the measured one, within our bar of 30 times, but its activation energy was 44% (0.21 eV) too high, which misses our bar of 25%. In amorphous InGaZnO₄, HSE06's diffusivity (a geometric mean of eight cells) was off from four measured ones by a factor of 12 (from the logarithms' root mean square), within the bar of 30, being about 12 times too low at 100 °C and 19 times too high at 400. Its activation energy was 54% (0.44 eV) over the slope through those four, which misses the bar of 25%, and the other methods' were 46 to 68% over. The search was widened after the first comparison, in which HSE06 had a factor of 14 and 61%. The four are from one study, by way of a later paper's figure, of films rich in H whose ratio we took to be 1:1:1, and don't lie on one line: deuterium's slope up to 200 °C is 0.89 eV, and H's from 300 °C is 1.29. In crystalline ZnO, where we set no bar as measured slopes disagree, HSE06's diffusivity at 300 °C was about 85 times two measured ones, which traps may lower. Models of films' anneals and transistors' drift that were built on like calculations have missed their tests against measurements.", "cell": {"name": "cell 6", "atoms": "Sn52 O104", "side_Å": 12.75, "film's_density_g/cm³": 6.41, "defects_per_cm³": "5e+20"}, "search": "462 relaxations and 358 tried hops (4 of them in the last stage) gave 252 minima and 263 saddles that were kept. Of those, 5 sites and 15 tops were converged at 540 eV and kept, which in r²SCAN at 300 °C have 99% of the defect's time and 98% of the resistance. The main ones are given.", "lowest_sites": [{"site": "O 76 (Sn2)", "hydrogen": [{"nearest_O_Å": 0.972, "next_O_Å": 2.11, "between_those_O_Å": 2.86, "nearest_O's_metals": "Sn at 2.12 Å (6 O), Sn at 2.15 Å (6 O)", "Bader_charge_e": 0.64}], "film's_change": {"furthest_move": "O by 0.24 Å"}, "over_the_lowest_eV": {"r²SCAN": 0.0, "HSE06": 0.0, "DD-PBE0": 0.0, "HISS": 0.04, "HSE06, relaxed": 0.0}, "share_of_the_defect's_time_in_r²SCAN": {"100 °C": "96%", "400 °C": "74%"}}, {"site": "O 70 (Sn2)", "hydrogen": [{"nearest_O_Å": 1.009, "next_O_Å": 1.67, "between_those_O_Å": 2.66, "nearest_O's_metals": "Sn at 2.08 Å (6 O), Sn at 2.14 Å (5 O)", "Bader_charge_e": 0.65}], "film's_change": {"furthest_move": "O by 0.42 Å"}, "over_the_lowest_eV": {"r²SCAN": 0.14, "HSE06": 0.19, "DD-PBE0": 0.2, "HISS": 0.34, "HSE06, relaxed": 0.15}, "share_of_the_defect's_time_in_r²SCAN": {"100 °C": "4%", "400 °C": "15%"}}, {"site": "O 74 (Sn3)", "hydrogen": [{"nearest_O_Å": 0.986, "next_O_Å": 1.85, "between_those_O_Å": 2.73, "nearest_O's_metals": "Sn at 2.04 Å (6 O), Sn at 2.11 Å (6 O)", "Bader_charge_e": 0.67}], "film's_change": {"furthest_move": "Sn by 1.54 Å", "move_over_0.5_Å": "2 Sn and 5 O", "bonds_broken": "6 Sn–O", "bonds_made": "2 Sn–O"}, "over_the_lowest_eV": {"r²SCAN": 0.24, "HSE06": 0.11, "DD-PBE0": 0.1, "HISS": 0.0, "HSE06, relaxed": 0.07}, "share_of_the_defect's_time_in_r²SCAN": {"100 °C": "0%", "400 °C": "1%"}}], "lowest_way_across_in_r²SCAN": {"steps": 19, "sites": "O 138 (Sn2), O 150 (Sn3), O 114 (Sn3), O 58 (Sn2), O 64 (Sn2), O 113 (Sn2), O 131 (Sn2), O 75 (Sn3), O 127 (Sn2), O 138 (Sn2)"}, "limiting_steps": [{"step": "the proton moves to another O, with its O–H bond whole at the top", "top": "a saddle", "sites": ["Sn2", "Sn2"], "H_moves_Å": 2.39, "film's_change": {"furthest_move": "Sn by 0.20 Å"}, "hydrogen": [{"nearest_O_Å": 0.965, "next_O_Å": 2.31, "between_those_O_Å": 2.6, "nearest_O's_metals": "Sn at 1.99 Å (5 O), Sn at 2.14 Å (6 O)", "Bader_charge_e": 0.62}], "atoms_within_3.5_Å_of_the_moving_H_xyz": "H 0.00 0.00 0.00; O 0.91 -0.24 0.23; O -0.66 0.57 2.14; Sn 1.70 -1.75 -0.78; Sn 1.68 1.03 1.78; O 1.01 1.59 -2.03; O -2.70 -0.34 0.56; O -1.30 2.54 -0.19; Sn -2.19 1.54 1.32; O -0.06 -2.93 -0.96; O 0.09 -2.74 1.71; Sn -0.56 -1.36 2.95; O 1.39 -0.56 3.02; O 3.02 1.52 0.24; O 1.20 -1.62 -2.73; Sn -2.96 -1.39 -1.18", "imaginary_wavenumber_cm⁻¹": 487, "over_the_lowest_site_eV": {"r²SCAN": 1.38, "HSE06": 1.38, "DD-PBE0": 1.39, "HISS": 1.49, "HSE06, relaxed": 1.38}, "prefactor_from_r²SCAN's_lowest_site_THz": {"100 °C": 49.0, "200 °C": 51.0, "300 °C": 53.0, "400 °C": 54.0}, "share_of_the_network's_resistance_in_r²SCAN": {"100 °C": "61%", "400 °C": "21%"}, "sets_the_barrier_in": ["r²SCAN"]}, {"step": "the proton moves to another O, with its O–H bond whole at the top", "top": "a saddle", "sites": ["Sn3", "Sn2"], "H_moves_Å": 1.72, "film's_change": {"furthest_move": "O by 0.36 Å"}, "hydrogen": [{"nearest_O_Å": 0.979, "next_O_Å": 2.02, "between_those_O_Å": 2.79, "nearest_O's_metals": "Sn at 1.99 Å (5 O), Sn at 2.17 Å (6 O)", "Bader_charge_e": 0.62}], "atoms_within_3.5_Å_of_the_moving_H_xyz": "H 0.00 0.00 0.00; O 0.71 0.50 -0.45; O -0.08 -1.79 0.93; O -0.74 1.32 1.54; Sn 1.61 -0.93 -1.50; Sn -0.65 -0.62 2.41; Sn 1.54 1.77 1.10; O -0.13 -2.15 -1.64; O 1.31 0.19 2.38; O -2.78 0.44 -0.07; Sn -2.23 2.30 0.67; Sn -0.82 -3.39 -0.10", "imaginary_wavenumber_cm⁻¹": 115, "over_the_lowest_site_eV": {"r²SCAN": 1.27, "HSE06": 1.25, "DD-PBE0": 1.26, "HISS": 1.36}, "prefactor_from_r²SCAN's_lowest_site_THz": {"100 °C": 2.5, "200 °C": 2.8, "300 °C": 3.0, "400 °C": 3.1}, "share_of_the_network's_resistance_in_r²SCAN": {"100 °C": "35%", "400 °C": "50%"}, "notes": ["Here, a run in relaxed HSE06 failed."]}, {"step": "the proton moves to another O", "top": "a saddle", "sites": ["Sn3", "Sn3"], "H_moves_Å": 2.47, "film's_change": {"furthest_move": "O by 0.81 Å", "move_over_0.5_Å": "3 O and 1 Sn", "bonds_broken": "4 Sn–O", "bonds_made": "2 Sn–O"}, "hydrogen": [{"nearest_O_Å": 1.201, "next_O_Å": 1.29, "between_those_O_Å": 2.47, "nearest_O's_metals": "Sn at 2.11 Å (5 O), Sn at 2.11 Å (6 O)", "Bader_charge_e": 0.62}], "atoms_within_3.5_Å_of_the_moving_H_xyz": "H 0.00 0.00 0.00; O 0.48 1.10 -0.01; O -0.58 -1.10 0.32; Sn 0.17 1.32 2.06; O -1.12 -0.29 -2.21; O 1.36 -0.20 2.38; Sn -0.99 -2.20 -1.33; Sn -2.60 -0.78 0.95; Sn 1.46 1.87 -1.71; O -1.67 0.21 2.41; O -2.73 1.09 -0.05; O 2.81 -1.38 0.41; O -2.92 -1.52 -0.91; O 2.94 0.49 -1.80", "imaginary_wavenumber_cm⁻¹": 991, "over_the_lowest_site_eV": {"r²SCAN": 1.61, "HSE06": 1.61, "DD-PBE0": 1.62, "HISS": 1.76, "HSE06, relaxed": 1.59}, "prefactor_from_r²SCAN's_lowest_site_THz": {"100 °C": 700.0, "200 °C": 270.0, "300 °C": 150.0, "400 °C": 110.0}, "share_of_the_network's_resistance_in_r²SCAN": {"100 °C": "2%", "400 °C": "10%"}}, {"step": "the proton moves to another O", "top": "a saddle", "sites": ["Sn3", "Sn2"], "H_moves_Å": 2.54, "film's_change": {"furthest_move": "Sn by 0.59 Å", "move_over_0.5_Å": "1 Sn", "bonds_broken": "2 Sn–O"}, "hydrogen": [{"nearest_O_Å": 1.248, "next_O_Å": 1.26, "between_those_O_Å": 2.42, "nearest_O's_metals": "Sn at 2.05 Å (5 O), Sn at 2.32 Å (6 O), Sn at 2.45 Å (6 O)", "Bader_charge_e": 0.61}], "atoms_within_3.5_Å_of_the_moving_H_xyz": "H 0.00 0.00 0.00; O 0.13 0.76 -0.98; O 0.37 -1.02 0.64; Sn 1.86 -0.96 -0.78; Sn -0.88 -0.16 -2.51; O 2.61 0.61 0.26; O -0.07 1.08 2.66; O 0.60 -1.58 -2.33; O -2.25 -1.13 -1.43; O -2.69 1.54 0.45; Sn 1.94 1.55 1.93; Sn 2.02 2.04 -1.42; O 1.55 2.81 0.36; Sn 0.34 -2.40 2.20; O 2.41 0.33 -2.41", "over_the_lowest_site_eV": {"r²SCAN": 1.42, "HSE06": 1.42, "DD-PBE0": 1.43, "HISS": 1.58, "HSE06, relaxed": 1.43}, "share_of_the_network's_resistance_in_r²SCAN": {"100 °C": "0%", "400 °C": "1%"}, "sets_the_barrier_in": ["HSE06", "DD-PBE0", "HISS"]}, {"step": "the proton moves to another O", "top": "a saddle", "sites": ["Sn2", "Sn3"], "H_moves_Å": 1.36, "film's_change": {"furthest_move": "Sn by 0.18 Å"}, "hydrogen": [{"nearest_O_Å": 1.26, "next_O_Å": 1.28, "between_those_O_Å": 2.54, "nearest_O's_metals": "Sn at 2.03 Å (6 O), Sn at 2.06 Å (6 O)", "Bader_charge_e": 0.64}], "atoms_within_3.5_Å_of_the_moving_H_xyz": "H 0.00 0.00 0.00; O -0.81 -0.75 -0.61; O 0.91 0.72 0.54; O -1.87 1.54 0.43; O 0.86 1.16 -2.13; Sn 2.46 0.72 -0.73; Sn -2.61 0.16 -0.79; Sn -0.60 -2.49 -1.70; Sn 0.98 2.43 1.92; O 1.06 -1.78 -2.57; O -1.89 1.35 -2.36; O 0.60 -3.35 -0.12", "imaginary_wavenumber_cm⁻¹": 1318, "over_the_lowest_site_eV": {"r²SCAN": 1.27, "HSE06": 1.43, "DD-PBE0": 1.46, "HISS": 1.8, "HSE06, relaxed": 1.39}, "prefactor_from_r²SCAN's_lowest_site_THz": {"100 °C": 50000.0, "200 °C": 11000.0, "300 °C": 4700.0, "400 °C": 2700.0}, "share_of_the_network's_resistance_in_r²SCAN": {"100 °C": "0%", "400 °C": "0%"}, "sets_the_barrier_in": ["HSE06, relaxed"]}], "long-range_barrier_eV": {"r²SCAN": 1.38, "HSE06": 1.42, "DD-PBE0": 1.43, "HISS": 1.58, "HSE06, relaxed": 1.39}, "its_range_across_methods": {"eV": 0.2, "percent_of_their_mean": 14}, "that_barrier_plus_the_lowest_site's_formation_energy_eV": {"r²SCAN": -0.72, "HSE06": -0.55, "DD-PBE0": -0.2, "HISS": -0.16, "HSE06, relaxed": -0.52}, "level_(+1/−1)_between_the_lowest_forms,_with_H⁻_alone_at_−1,_from_the_conduction_edge_eV": {"r²SCAN": 1.35, "HSE06": 1.21, "DD-PBE0": 0.87, "HISS": 0.88, "HSE06, relaxed": 1.14}, "that_level_with_the_lower_of_H⁻_and_a_hydroxyl_beside_two_trapped_electrons_eV": {"r²SCAN": 0.7, "HSE06": 0.56, "DD-PBE0": 0.22, "HISS": 0.27, "HSE06, relaxed": 0.5}, "methods_agree_on_that_one's_sign": true, "diffusivity": {"100 °C": {"log10_of_D_in_cm²/s": {"r²SCAN": -19.5, "HSE06": -19.5, "DD-PBE0": -19.5, "HISS": -21.4, "HSE06, relaxed": -19.5}, "range_in_decades": 1.9, "log10_of_D_at_the_edge": "the same", "proton's_over_deuteron's_in_r²SCAN": 1.3}, "200 °C": {"log10_of_D_in_cm²/s": {"r²SCAN": -15.6, "HSE06": -15.7, "DD-PBE0": -15.7, "HISS": -17.4, "HSE06, relaxed": -15.8}, "range_in_decades": 1.7, "log10_of_D_at_the_edge": "the same", "proton's_over_deuteron's_in_r²SCAN": 1.3}, "300 °C": {"log10_of_D_in_cm²/s": {"r²SCAN": -13.2, "HSE06": -13.3, "DD-PBE0": -13.3, "HISS": -14.8, "HSE06, relaxed": -13.4}, "range_in_decades": 1.6, "log10_of_D_at_the_edge": "the same", "proton's_over_deuteron's_in_r²SCAN": 1.3}, "400 °C": {"log10_of_D_in_cm²/s": {"r²SCAN": -11.5, "HSE06": -11.6, "DD-PBE0": -11.7, "HISS": -12.9, "HSE06, relaxed": -11.7}, "range_in_decades": 1.4, "log10_of_D_at_the_edge": "the same", "proton's_over_deuteron's_in_r²SCAN": 1.4}}, "Arrhenius_fit_of_D": {"activation_energy_eV": {"r²SCAN": 1.32, "HSE06": 1.31, "DD-PBE0": 1.31, "HISS": 1.4, "HSE06, relaxed": 1.3}, "log10_of_D0_in_cm²/s": {"r²SCAN": -1.6, "HSE06": -1.8, "DD-PBE0": -1.9, "HISS": -2.5, "HSE06, relaxed": -1.9}}, "notes": ["The defect was undone at 45 minima of charge +1, and the film gained under 0.05 eV at each.", "At 1 of these sites and saddles the modes failed, or didn't suit a minimum or a saddle, so the others' stand in.", "At 2 of the converged sites and tops the run in relaxed HSE06 failed or moved away, so the HSE06 single point stands in, plus the others' mean change on relaxing."], "run_times": ["rough r²SCAN relaxations of a search, in our DFT code, 49 runs (156 atoms): 36 to 220 s each on 4 vCPUs (AMD EPYC, AMD EPYC 9755, Intel Xeon).", "rough r²SCAN searches for saddles, from guesses or nudged elastic bands, with their descents, in our DFT code, 349 runs (157 atoms): 98 to 2,936 s each on 4 vCPUs (AMD EPYC, AMD EPYC 9755, Intel Xeon).", "rough r²SCAN nudged elastic bands with twice the images, and their saddles and descents, in our DFT code (157 atoms): 1,404 s on 8 vCPUs (AMD EPYC 9755).", "r²SCAN relaxation and single point, in our DFT code, 5 runs (157 atoms): 124 to 776 s each on 8 vCPUs (AMD EPYC, Intel Xeon).", "single points in HSE06, DD-PBE0, HISS, with the search for lower states, in our DFT code, 20 runs (157 atoms): 36 to 74 s each on one H100.", "HSE06 relaxation and single point, in our DFT code, 5 runs (157 atoms): 22 to 31 s each on one H100.", "the whole cell's rough r²SCAN force constants, by finite differences, in our DFT code, 20 runs (157 atoms): 106 to 167 s each on one H100.", "r²SCAN saddle search and single point, in our DFT code, 15 runs (157 atoms): 259 to 954 s each on 8 vCPUs (AMD EPYC, Intel Xeon).", "HSE06 saddle search and single point, in our DFT code, 13 runs (157 atoms): 28 to 43 s each on one H100.", "the molecule H₂ in each method, in our DFT code (2 atoms): 61 s on one H200."]}